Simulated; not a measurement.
{"formula": "Bi2CmO4I", "space_group": "P4/mmm", "property": "relaxed structure and formation energy", "method": {"name": "r²SCAN", "program": "dft", "known_error": "On compounds of Pa to Cm in our tests, with or without rVV10, it missed over 50 measured formation enthalpies by 0.07 to 0.08 eV per atom and 147 volumes by 2.2% on average."}, "notes": ["DFT took every step of the relaxation. No distortion of lower symmetry was looked for, except any that an order of spins or orbitals brings, so the crystal may be unstable against one.", "The values with spin–orbit coupling rest on a further run, with no atom moved and the spins started along c. All the others leave it out. With Pa to Cm we haven't tested the coupling's effect on the formation energy against measurement, and it can differ much between functionals and between programs.", "The hull is built from a list of measured and predicted phases of these elements, in the same method. Most of those were relaxed by a learned potential and then loosely by DFT, which in a few left the potential's cell as it was.", "In our tests the cohesive energies of Th to Cm missed by up to 1 eV per atom.", "Without spin–orbit coupling, which lowers free atoms of Tl, Pb, Bi and Po, the cohesive energy is too high.", "The density takes Cm's mass number as 247.", "Our list of phases has no other structure of this formula, so none was compared.", "Nearly all the compounds of Cm from which the hull is built are copies of like elements' compounds, so a missing competing phase is likelier than usual.", "Curium has no stable isotope, so this crystal is radioactive.", "Its gap is called direct or indirect in the zone of the magnetic cell, which is twice as large as the crystal's primitive cell and folds its bands.", "Its two gaps alone don't show whether spin–orbit coupling has inverted the bands.", "With spin–orbit coupling a gap in r²SCAN is usually too narrow, unless the bands are inverted, so it needn't be nearer the real one than the gap without.", "r²SCAN can choose the wrong magnetic order, or give one to a crystal that really has none."], "structure": {"cell": {"a": 3.965, "c": 9.748}, "sites": [["Bi", "2g", 0, 0, 0.2582], ["Cm", "1c", 0.5, 0.5, 0], ["O", "4i", 0, 0.5, 0.1487], ["I", "1d", 0.5, 0.5, 0.5]], "relaxed_in": "r²SCAN", "before_relaxation": {"source": "a guess, made by putting other elements into another crystal's structure, with its cell estimated from like compounds, by learned potentials and a fit to DFT's volumes", "space_group": "P4/mmm", "cell": {"a": 3.961, "c": 9.682}, "sites": [["Bi", "2g", 0, 0, 0.2592], ["Cm", "1c", 0.5, 0.5, 0], ["O", "4i", 0, 0.5, 0.1472], ["I", "1d", 0.5, 0.5, 0.5]]}}, "values": {"formation_energy_eV_per_atom": -1.985, "energy_above_hull_meV_per_atom": 0, "cohesive_energy_eV_per_atom": 4.61, "band_gap_eV": 0.98, "gap_is_direct": true, "least_direct_gap_eV": 0.98, "density_g_per_cm3": 9.28, "volume_Å3_per_atom": 19.15, "magnetic_order": "antiferromagnetic", "kind_of_order_is_decided_in_this_method": true, "net_moment_μB_per_formula_unit": 0.0, "formation_energy_with_spin_orbit_eV_per_atom": -1.862, "band_gap_with_spin_orbit_eV": 0.53, "dimensions_of_bonding": 3, "is_polar": false, "nearest_neighbours_Å": {"Bi–O": 2.25, "Cm–O": 2.46, "Bi–I": 3.66}, "neighbours": {"Bi": "4 O at 2.25 Å and 4 I at 3.66 Å", "Cm": "8 O at 2.46 Å [CmO₈ cube]", "O": "2 Bi at 2.25 Å and 2 Cm at 2.46 Å", "I": "8 Bi at 3.66 Å"}, "shortest_distances_of_other_pairs_Å": {"Bi–Cm": 3.77, "Bi–Bi": 3.96, "Cm–Cm": 3.96}, "lowest_mixture_of_other_formulas": [{"formula": "Bi4O5I2", "space_group": "P2_1", "share_of_atoms": 0.688, "formation_energy_eV_per_atom": -1.2, "structure_is_from": "the Materials Project"}, {"formula": "Cm2O3", "space_group": "Ia-3", "share_of_atoms": 0.312, "formation_energy_eV_per_atom": -3.499, "structure_is_by_analogy": true}], "energy_above_that_mixture_meV_per_atom": -66}, "notes_on_the_results": {"notes": ["Through its 4 O and 4 I, Bi shares faces with 5 Bi, edges with 4 Bi and 4 Cm, and corners with 8 Bi. Through its 8 O, Cm shares edges with 8 Bi and 4 Cm.", "The formation energy is relative to rhombohedral Bi, antiferromagnetic distorted double hcp Cm, O₂ molecules and solid I₂.", "The relaxed crystal is itself among the listed phases, one built by analogy with a form of SmBi₂O₄I.", "At its size, the gap in r²SCAN is typically 20 to 40% too narrow, by our tests, and can be under half the real one."]}, "run_times": {"relaxation_and_ground_state": ["r²SCAN single point, 11 runs (spin-polarised): from 30 s (16 atoms, 75 k-points, light settings) to 1.9 min (8 atoms, 256 k-points) on 4 vCPUs (Intel Xeon), summing to 9.9 min.", "r²SCAN relaxation (8 atoms, 128 k-points, spin-polarised, 6 steps): 3.5 min on 4 vCPUs (Intel Xeon).", "r²SCAN relaxation, 2 runs (spin-polarised): 18 s (8 atoms, 256 k-points, 2 steps) and 64 s (16 atoms, 128 k-points, 4 steps) on 16 vCPUs.", "r²SCAN single point with band energies (16 atoms, 128 k-points, bands at 58 k-points, spin-polarised): 2.2 min on 16 vCPUs (Intel Xeon).", "r²SCAN single point with band energies, 2 runs (16 atoms, spin-polarised): 74 s (75 k-points, bands at 7 k-points) and 2.2 min (128 k-points, bands at 3 k-points) on 4 vCPUs (Intel Xeon).", "r²SCAN+SOC single point with band energies, 2 runs (16 atoms, 75 k-points): 3.7 min (bands at 7 k-points) and 7.4 min (with a search for the band edges over many further k-points) on 16 vCPUs (Intel Xeon).", "Together these used 5.0 vCPU-hours."]}}